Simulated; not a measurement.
{"property": "capture of carriers at a defect's level", "host": "silicon", "formula": "Si", "space_group": "Fd-3m", "defect": "As on a site of Si next to a vacancy of Si", "symbol": "As_Si–v_Si", "level": "(+1/0)", "series": ["Capture at the levels of As_Si–v_Si in silicon", "Capture at the (+1/0) level of As_Si in silicon, alone and with a neighbouring defect", "Capture at the (+1/0) level of v_Si in silicon, alone and with a neighbouring defect"], "method": "Every value is calculated by DFT, and not measured, in our plane-wave PAW DFT code. Each is under its method's name: the screened hybrid HSE06; DD-r²SCAN, which is r²SCAN with a share of 1/ε∞ = 0.089 of unscreened exact exchange; the middle-range hybrid HISS; or plain r²SCAN, whose gap is too narrow. The cell has 216 sites, on r²SCAN's lattice, with a shifted 2×2×2 k-mesh and smooth cutoffs centred on 300 eV (HSE06 and HISS) and 390 eV (DD-r²SCAN and r²SCAN). Each charge's start came from a search of many sites, shapes and spins in r²SCAN and HSE06, on an earlier build. HSE06 relaxed those starts. To find two states that a downhill path joins, one charge's structure is then given the other charge and relaxed. Each method relaxed both states at those spins, and followed each along the line through the minima, with closed shells kept unpolarised. Lower electronic states were searched for at both minima's structures, and not at the other points. The points take a looser SCF tolerance than the default, which moved a test's energy by under 0.2 meV. Where the carrier leaves its orbital on the defect, the difference of the two curves is extended as a straight line. Levels have Kumagai and Oba's correction (Phys. Rev. B 89, 195205), and count from that method's own band edges. Cross-sections follow Alkauskas, Yan and Van de Walle (Phys. Rev. B 90, 075202), on each method's anharmonic curves. All take HSE06's electron–phonon coupling with the bands within 26 meV of the edge, uncorrected for the cell's charge, and a point charge's Sommerfeld factor at HSE06's harmonic mean mass. That analysis is by our own code. There is no spin–orbit coupling, dispersion term, vibrational entropy or narrowing of the gap by vibrations.", "lab_check": {"result": "This kind missed most of the marks that were set before it was compared with measurements. Only its levels passed. The figures are HSE06's, mostly for Si, Ge and GaN, and no gate oxide or silicon nitride was checked.", "levels": "Passed in HSE06 and DD-r²SCAN, and missed in the other two. 55 of 57 were found, and missed by 0.13 eV on average (10% of the gap), and by up to 0.67. DD-r²SCAN's missed by 0.13, HISS's by 0.18 and r²SCAN's by 0.28. Differences within a host missed by 0.14 eV, which is 90% of their mean size, though those over 0.2 eV had the right sign in 93% of pairs. The only three in oxides (Ga₂O₃ and ZnO) were all about 0.4 eV too shallow (34 to 71% of their depth). HSE06's gaps of GaN and AlN are 8% too narrow, and the other hybrids' 5 to 16% too wide. Oxides' gaps may be further off.", "relaxation_energies": "Missed. 20 were too large by 0.17 eV on average (53% of the measured mean), as an offset and not a factor, and the other hybrids' were larger still. In GaN about 0.07 eV of that comes from how the measured ones are defined. Changes within a host were good to 28%, and those over 0.1 eV had the right sign in 96% of pairs. Ten phonon energies were 37% too low, largely as they leave out the ions beyond the cell.", "light": "Missed. All 16 energies were too low, by 0.45 eV on average (17%; DD-r²SCAN's missed by 12% and HISS's by 11%) and by up to 1.3 in ZnO, though changes over 0.2 eV within a host all had the right sign. Ten widths in GaN were within 11% on average, but their order was unreliable.", "cross_sections": "Missed badly. 30 of 44 got a value. The 16 that release under three times their relaxation energy were off by a median factor of 10, and by up to 10⁵. The other 14 were off by a median factor of about 6,000, and by up to 10¹⁰ or more, nearly all too low, as were all 7 at attractive centres.", "barriers": "Missed. The cross-sections' own had a value for only 11, which missed by 0.02 eV on average, or as much as their size. Of the 16 classical barriers on the curves, 8 were under 0.1 eV, and the rest were 0.12 to 2.3 eV. So a high barrier or a small cross-section here doesn't show that the real capture is slow."}, "known_error": "A random sample, of 69 levels of 25 defects, was repeated in HSE06 in a cell about twice as large, at one k-point. In gaps over 2 eV the levels moved by 0.3% of the gap on average, the relaxation energies by 1.5% of their mean and the barriers by 5% of theirs. In narrower gaps those were 1.3%, 7% and 27%, the last mostly in a few cases. Cross-sections typically moved under twofold, but at worst by over 10⁵ (in Ge). By the later, fuller set of those repeats, about one in nine distances between the minima, and one in seven Huang–Rhys factors, moved by 10% or more. Searching 26 crossings in all coordinates changed their barriers by about 20% of their mean, and lowered 5 by over 0.1 eV. In a small cell, VASP's HSE06 repeated 172 sums of the two relaxation energies to 0.3% of their mean in the wider gaps, and to 0.5% in the narrower. In one more it ended in another electronic state, and was 55% higher. A barrier that rests on an extended curve is rough. Searching 61 defects again, with three times the random moves, found a lower state at 7 of their 183 stable charges (4%).", "definitions": "Q is the mass-weighted distance along the straight line from the higher charge's minimum (x = 0) to the lower's (x = 1). A charge's relaxation energy is its energy at the other's structure above its own minimum. Its phonon energy is from the cell's curvature along Q about that minimum, and its Huang–Rhys factor counts the phonons in its relaxation. A barrier on the curves is the least classical energy at which the two states meet, with the carrier at its band's edge. Tunnelling or a crossing off the line can make a real activation energy far lower, and a repulsive centre's field adds to it. Marcus's is (released − λ)²/4λ, for the mean relaxation energy λ, where the two are within twofold. A capture is inverted if it releases more than the final charge's relaxation energy. Light's energies are vertical ones, between the level and that band's edge. They're given where they lie in the gap and both charges keep the carrier on the defect, and don't show that it glows. A width is at half height, for a Gaussian. It takes one vibration along the line for all those in the cell, and so is narrower than they would give wherever soft and stiff ones both take part. A cross-section is for direct capture by many phonons alone, into one final structure, and is the coefficient over √(3kT/m), with the density-of-states mass. It leaves out capture through excited or hydrogen-like states, other vibrations, Auger capture and light, so a real one can be far larger. The carrier is taken to be in its band, though many oxides trap holes by themselves. A host's atom between the sites, with an empty site beside it, has sometimes just swung aside by about 1 Å, with its bonds whole. A small v is a vacancy.", "notes_with_values_in_HSE06_unless_they_name_another_method": ["Some of these results are doubtful; see the notes after them."], "band_gap_eV": {"HSE06": 1.14, "DD-r²SCAN": 1.15, "HISS": 1.42, "r²SCAN": 0.77}, "level_above_valence_band_eV": {"HSE06": 0.2, "DD-r²SCAN": 0.17, "HISS": 0.31, "r²SCAN": 0.06}, "distance_between_the_minima_u½Å": {"HSE06": 1.73, "DD-r²SCAN": 3.72, "HISS": 1.86, "r²SCAN": 3.48}, "longest_move_of_an_atom_Å": {"HSE06": 0.23, "DD-r²SCAN": 0.36, "HISS": 0.22, "r²SCAN": 0.33}, "states": [{"charge": 1, "net_spin_μB": 0, "structure_in_HSE06": "One As lies on a 4-fold site of Si, with 3 Si at 2.39 to 2.41 Å. A 4-fold site of Si is empty, 2.20 Å from the As.", "relaxation_energy_eV": {"HSE06": 0.13, "DD-r²SCAN": 0.13, "HISS": 0.18, "r²SCAN": 0.11}, "phonon_energy_meV": {"HSE06": 20, "DD-r²SCAN": 12, "HISS": 21, "r²SCAN": 12}, "Huang_Rhys_factor": {"HSE06": 6.7, "DD-r²SCAN": 11.0, "HISS": 8.3, "r²SCAN": 9.3}}, {"charge": 0, "net_spin_μB": 1, "structure_in_HSE06": "One As lies on a 4-fold site of Si, with 3 Si at 2.39 to 2.41 Å. A 4-fold site of Si is empty, 2.20 Å from the As.", "relaxation_energy_eV": {"HSE06": 0.15, "DD-r²SCAN": 0.14, "HISS": 0.18, "r²SCAN": 0.15}, "phonon_energy_meV": {"HSE06": 22, "DD-r²SCAN": 14, "HISS": 22, "r²SCAN": 13}, "Huang_Rhys_factor": {"HSE06": 7.0, "DD-r²SCAN": 10.0, "HISS": 8.1, "r²SCAN": 12.0}}], "electron_capture": {"reaction": "As_Si–v_Si(+1) + e⁻ → As_Si–v_Si(0)", "centre": "attractive", "energy_released_eV": {"HSE06": 0.94, "DD-r²SCAN": 0.98, "HISS": 1.11, "r²SCAN": 0.72}, "barrier_rests_on_an_extended_curve_in": "r²SCAN", "barrier_on_the_curves_eV": {"HSE06": "not found, as the level stops moving", "DD-r²SCAN": "not found, as too few points count", "HISS": "not found, as the level stops moving", "r²SCAN": "1.1 to over 2.5, by where the extension begins"}, "Marcus's_barrier_eV": {"HSE06": 1.11, "DD-r²SCAN": 1.29, "HISS": 1.22, "r²SCAN": 0.68}, "emitted_light_eV": {"HSE06": 0.79, "DD-r²SCAN": 0.83, "HISS": 0.93, "r²SCAN": 0.57}, "its_width_at_0_K_eV": {"HSE06": 0.13, "DD-r²SCAN": 0.04, "HISS": 0.13}, "absorbed_light_that_frees_the_carrier_eV": {"HSE06": 1.08, "DD-r²SCAN": 1.11, "HISS": 1.28}, "no_cross_section": "The curves give none."}, "hole_capture": {"reaction": "As_Si–v_Si(0) + h⁺ → As_Si–v_Si(+1)", "centre": "neutral", "energy_released_eV": {"HSE06": 0.2, "DD-r²SCAN": 0.17, "HISS": 0.31, "r²SCAN": 0.06}, "barrier_on_the_curves_eV": {"HSE06": 0.01, "DD-r²SCAN": 0.02, "HISS": 0.04, "r²SCAN": 0.01}, "Marcus's_barrier_eV": {"HSE06": 0.0, "DD-r²SCAN": 0.0, "HISS": 0.02, "r²SCAN": 0.01}, "emitted_light_eV": {"HSE06": 0.06, "HISS": 0.13}, "absorbed_light_that_frees_the_carrier_eV": {"HSE06": 0.35, "DD-r²SCAN": 0.32, "HISS": 0.49, "r²SCAN": 0.2}, "direct_multiphonon_cross_section_at_300_K_cm²": {"HSE06": 2.8e-14, "HISS": 1.4e-14}, "its_range_among_the_hybrids_in_decades": 0.3, "in_HSE06": {"coupling_eV_per_u½Å": 0.024, "coupling_taken_at": "As_Si–v_Si(+1)", "Sommerfeld_factor_at_300_K": 1.0, "coefficient_at_300_K_cm³_per_s": 4.3e-07, "cross_section_cm²": {"150 K": 3.6e-14, "450 K": 2.2e-14}, "its_activation_energy_near_300_K_eV": -0.01}}, "agreement_between_methods": {"the_level_lies": {"in the gap's lower half": "HSE06, DD-r²SCAN, HISS and r²SCAN"}, "the_electron's_capture_is": {"inverted": "HSE06, DD-r²SCAN, HISS and r²SCAN"}, "the_hole's_capture_is": {"inverted": "HSE06, DD-r²SCAN and HISS", "not inverted": "r²SCAN"}, "range_of_λ_among_the_hybrids_as_percent_of_its_mean": 27}, "atoms_in_HSE06": {"orbital_that_takes_the_carrier": "By Löwdin's projections at x = 0.5 and one k-point, which can make like atoms differ, it has 49% on Si6 (mostly p), and 16% on the half of the atoms that is furthest from the defect.", "bonds_and_near_distances_that_change_most_Å_from_+1_to_0": ["Si6–Si1 3.885 → 3.666", "Si6–Si2 3.885 → 3.666", "Si6–As1 3.960 → 3.767", "Si7–Si2 2.469 → 2.500", "Si8–Si1 2.469 → 2.500", "Si12–Si9 2.392 → 2.363", "Si13–Si10 2.392 → 2.363", "Si11–Si14 2.386 → 2.359", "Si11–Si6 2.324 → 2.340"], "shortest_distances_between_a_vacancy's_neighbours_Å": ["Si–Si 3.06 → 2.89 (3.85 in the perfect crystal)", "Si–As 3.58 → 3.54 (3.85 in the perfect crystal)", "Si–As 3.59 → 3.54 (3.85 in the perfect crystal)", "Si–Si 3.88 → 3.67 (3.85 in the perfect crystal)", "Si–Si 3.89 → 3.67 (3.85 in the perfect crystal)", "Si–As 3.96 → 3.77 (3.85 in the perfect crystal)"], "columns": "atom | place at x = 0, in Å from the defect's middle | move to x = 1, in Å | moments at x = 0 and 1, in μB", "nearest_atoms": ["As1 | -0.63 -0.63 0.65 | -0.01 -0.01 -0.01 | 0.00 0.02", "Si1 | -0.41 1.75 -2.02 | 0.04 -0.08 -0.01 | 0.00 0.03", "Si2 | 1.75 -0.41 -2.02 | -0.08 0.04 -0.01 | 0.00 0.03", "Si3 | 0.56 -2.11 2.10 | 0.01 0.01 0.00 | 0.00 0.00", "Si4 | -2.11 0.56 2.10 | 0.01 0.01 0.00 | 0.00 0.00", "Si5 | -2.09 -2.09 -0.59 | 0.00 0.00 0.00 | 0.00 0.01", "Si6 | 2.17 2.17 0.85 | -0.14 -0.14 -0.13 | 0.00 0.47", "Si7 | 3.18 -1.91 -0.67 | -0.03 0.04 0.00 | 0.00 0.00", "Si8 | -1.91 3.18 -0.67 | 0.04 -0.03 0.00 | 0.00 0.00", "Si9 | 0.58 3.35 2.09 | 0.06 -0.01 -0.01 | 0.00 0.04", "Si10 | 3.35 0.58 2.09 | -0.01 0.06 -0.01 | 0.00 0.04", "Si11 | 3.38 3.38 -0.71 | -0.01 -0.01 0.06 | 0.00 0.05", "Si12 | 2.01 4.71 3.44 | -0.01 0.00 0.00 | 0.00 0.04", "Si13 | 4.71 2.01 3.44 | 0.00 -0.01 0.00 | 0.00 0.04", "Si14 | 4.73 4.73 0.72 | 0.00 0.00 -0.01 | 0.00 0.04"]}, "curves_in_HSE06": {"columns": "x | Q in u½Å | the cell's energy in eV above its own minimum, of As_Si–v_Si(+1) | of As_Si–v_Si(0). Brackets mark a point that the curve leaves out, as one charge's electrons are changing their state there or before it, and a dash one that wasn't obtained.", "points": ["-3.73 | -6.44 | 2.586 | –", "-2.80 | -4.84 | 1.411 | (1.636)", "-1.92 | -3.32 | 0.628 | (1.003)", "-1.00 | -1.73 | 0.158 | (0.535)", "0.00 | 0.00 | 0.000 | 0.154", "0.25 | 0.43 | 0.009 | 0.089", "0.50 | 0.86 | 0.035 | 0.041", "0.75 | 1.29 | 0.077 | 0.010", "1.00 | 1.73 | 0.134 | 0.000", "1.92 | 3.31 | 0.473 | 0.154", "2.80 | 4.83 | (0.988) | 0.614", "3.68 | 6.36 | (1.748) | 1.409", "4.60 | 7.94 | – | 2.595"]}, "host_crystal": {"primitive_cell_Å": ["0.0000 2.7221 -2.7221", "-2.7221 -2.7221 0.0000", "0.0000 2.7221 2.7221"], "supercell_matrix": [[-3, -6, -3], [-3, 0, 3], [-3, 0, -3]], "nearest_image_Å": 16.3, "means_over_directions_in_HSE06": {"optical_permittivity": 11.22, "static_permittivity": 11.2}, "masses_of_one_band_and_valley_in_HSE06": {"electron": {"density_of_states": 0.32, "harmonic_mean": 0.26}, "hole": {"density_of_states": 0.57, "harmonic_mean": 0.22}}}, "notes_on_the_results": {"notes_with_values_in_HSE06_unless_they_name_another_method": ["In HSE06 and HISS the level stops moving along the line before it reaches the conduction band. An excited state, which an extended curve may follow, or other motions could still take it there, so this doesn't show that electrons are captured slowly.", "In DD-r²SCAN and r²SCAN an atom ended over 0.25 Å from its start, so the values are for another structure than HSE06's.", "In DD-r²SCAN the carrier moves to other atoms on the way to the conduction band, and the curves follow it. Its first orbital might give a lower barrier.", "In r²SCAN the range of the electron's barrier includes an extension from a point at which two orbitals seem to mix, which tends to be too high.", "In r²SCAN the curves leave out one or more points at or between the minima, from where the energy or slope breaks from their trend, so barriers beyond that are less sure."]}, "run_times": ["HSE06 relaxation and search for lower electronic states in our DFT code, 3 runs (215 atoms): 34 to 36 s each on one H200.", "HSE06 in our DFT code: both charges' relaxations, the points of both curves, and the searches for lower electronic states (215 atoms): 276 s on one H200.", "HSE06 relaxation of the perfect supercell, and band edges in the primitive cell, in our DFT code (216 atoms): 23 s on one H200.", "HSE06 electron–phonon couplings with the band edges in our DFT code (215 atoms): 202 s on one H200.", "DD-r²SCAN in our DFT code: both charges' relaxations, the points of both curves, and the searches for lower electronic states (215 atoms): 629 s on one H200.", "DD-r²SCAN relaxation of the perfect supercell, and band edges in the primitive cell, in our DFT code (216 atoms): 20 s on one H200.", "HISS in our DFT code: both charges' relaxations, the points of both curves, and the searches for lower electronic states (215 atoms): 315 s on one H200.", "HISS relaxation of the perfect supercell, and band edges in the primitive cell, in our DFT code (216 atoms): 29 s on one H100.", "r²SCAN in our DFT code: both charges' relaxations, the points of both curves, and the searches for lower electronic states (215 atoms): 2,205 s on 32 vCPUs (AMD EPYC).", "r²SCAN relaxation of the perfect supercell, and band edges in the primitive cell, in our DFT code (216 atoms): 44 s on 32 vCPUs (AMD EPYC)."]}